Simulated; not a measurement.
{"material": "amorphous Hf₇₄Mg₁₉Al₇ oxynitride with 48% N", "nominal_atomic_percent": {"Al": 2.88, "Hf": 30.43, "Mg": 7.81, "N": 28.26, "O": 30.61}, "how_its_cells_were_made": "The learned potential PET-MAD-S 1.6 cooled 6 melts of about 101 atoms (starting temperature 4400 to 4500 K) at 98 to 290 K/ps, with its pressure corrected to DFT's, to 45% of their starting temperature, and then to 300 K in a few ps. VASP, in r²SCAN+rVV10 without spin, then relaxed each glass's atoms and volume at 0 K. Springs kept the hot anions from pairing. So fast a quench leaves more disorder than a real glass has, and the composition may really crystallise or unmix.", "cell": "Number 2 of 6. One cell's values scatter about the glass's.", "atoms_in_the_cell": {"Al": 3, "Hf": 31, "Mg": 8, "N": 29, "O": 31}, "structure": {"method": "A learned potential's quench, last relaxed in r²SCAN+rVV10 by our DFT code.", "cubic_cell_side_angstrom": 10.87, "positions_angstrom": {"Al": [[10.55, 9.09, 10.85], [0.74, 3.9, 2.87], [0.35, 4.37, 6.08]], "Hf": [[9.75, 1.98, 3.31], [3.23, 9.92, 0.99], [3.29, 2.02, 6.53], [5.73, 2.86, 4.4], [5.71, 10.6, 3.11], [0.69, 7.42, 6.35], [6.43, 5.47, 2.35], [8.34, 7.03, 6.52], [0.41, 6.39, 9.85], [5.48, 4.54, 7.48], [9.51, 6.31, 2.09], [6.84, 8.41, 1.2], [0.06, 1.56, 8.6], [3.25, 2.23, 9.93], [8.97, 3.63, 0.36], [6.78, 1.92, 8.67], [8.31, 1.11, 5.8], [5.45, 6.89, 5.14], [8.68, 0.55, 10.76], [8.95, 4.12, 8.13], [8.57, 9.22, 4.24], [0.36, 10.47, 5.65], [5.59, 10.17, 9.88], [9.31, 9.55, 8.17], [4.11, 7.22, 10.21], [0.81, 1.13, 0.86], [2.89, 1.34, 3.38], [3.17, 9.42, 5.2], [3.05, 4.92, 4.67], [6.08, 9.74, 6.55], [0.99, 8.31, 2.45]], "Mg": [[2.78, 5.15, 7.92], [8.44, 7.16, 9.92], [5.67, 4.73, 10.42], [5.69, 2.31, 1.05], [8.73, 4.44, 4.8], [4.18, 7.38, 2.48], [2.9, 10.18, 8.13], [3.18, 4.91, 1.0]], "N": [[6.8, 10.83, 5.01], [4.62, 8.36, 6.23], [3.66, 9.34, 9.84], [10.44, 8.12, 9.23], [8.93, 2.27, 9.55], [9.54, 5.2, 9.83], [10.16, 4.38, 1.87], [10.47, 10.8, 9.91], [6.83, 4.0, 8.92], [1.0, 2.07, 2.7], [5.31, 4.8, 3.87], [9.61, 5.4, 6.48], [2.86, 1.0, 0.82], [5.28, 1.61, 2.86], [10.03, 0.38, 7.11], [7.16, 8.2, 5.34], [7.23, 10.61, 8.18], [3.71, 10.08, 3.28], [9.82, 8.61, 6.21], [8.0, 2.59, 4.34], [4.98, 6.24, 0.92], [2.09, 0.58, 5.16], [5.37, 9.89, 1.09], [0.0, 7.32, 0.89], [9.43, 1.66, 1.34], [0.86, 9.95, 1.36], [3.61, 2.79, 4.6], [4.27, 3.44, 0.19], [9.7, 0.2, 4.36]], "O": [[1.12, 2.5, 10.21], [7.96, 7.88, 8.19], [4.08, 5.55, 6.32], [7.6, 9.72, 2.56], [8.01, 2.56, 7.11], [6.06, 7.5, 2.99], [1.23, 6.27, 7.9], [7.07, 3.92, 1.08], [2.05, 1.13, 8.09], [2.22, 4.8, 2.73], [2.04, 3.84, 6.27], [9.87, 7.94, 3.32], [6.69, 1.07, 10.67], [1.26, 8.72, 4.52], [4.21, 10.85, 6.6], [2.73, 7.94, 1.44], [3.66, 3.42, 8.2], [3.55, 6.99, 4.2], [10.66, 3.67, 4.47], [2.4, 5.99, 10.31], [8.12, 5.73, 3.5], [10.71, 3.27, 7.51], [1.75, 9.13, 6.88], [6.75, 5.64, 6.34], [1.16, 5.88, 5.16], [6.16, 8.18, 10.1], [8.56, 9.23, 0.12], [4.79, 1.09, 9.07], [4.69, 5.88, 8.87], [5.45, 2.65, 6.54], [7.9, 6.61, 0.94]]}}, "density": {"method": "The volume that VASP's r²SCAN+rVV10 gave after the learned potential's quench.", "known_error": "It was 4% from the measured density (root mean square) in 45 oxide glasses and dense films.", "g_per_cm3": 8.68}, "thermal_conductivity": {"method": "Calculated by the harmonic theory of Allen and Feldman, in r²SCAN+rVV10 without spin, by our plane-wave PAW DFT code. That relaxed the cell's atoms again at its volume, to 0.003 eV/Å, and found its force constants by perturbation theory, at 500 eV and Γ. They were interpolated to 4×4×4 wavevectors, with the long-ranged forces of the Born charges. A mode's diffusivity sums its couplings to the others by the heat flux, and we gave that sum's delta function a Gaussian's standard deviation of 1.2 meV, which is four spacings of the lower half of the modes. The modes have Bose–Einstein statistics, and the structure is frozen at every temperature. Anharmonicity, the long free paths of sound waves, any electrons' heat and a film's interfaces are left out.", "known_error": "It usually reads low, and it failed its check on films. For about 55 bulk oxide glasses at room temperature, it gave a median 0.8 of the measured value, and 0.65 to 1.1 for eight in ten. About a quarter of those were measured as diffusivities, which we multiplied by our own heat capacities. For 19 oxide and nitride films the median was 0.8 too, but that range was 0.5 to 1.6, and it predicted the changes between one laboratory's films no better than assuming none. In–Zn and In–Ga–Zn oxides read 0.45 to 0.75, and no oxide of Hf or Zr could be checked. Other temperatures are nearly unchecked, and the cold values can be much lower still, as Si₃N₄'s was at 100 K.", "at_300_k_w_per_m_k": 0.771, "along_x_y_and_z_at_300_k_w_per_m_k": [0.784, 0.774, 0.755], "by_temperature_w_per_m_k": {"100 K": 0.375, "150 K": 0.516, "200 K": 0.628, "250 K": 0.711, "300 K": 0.771, "400 K": 0.847, "500 K": 0.89, "600 K": 0.916}}, "dielectric_response": {"method": "Perturbation theory in r²SCAN+rVV10 by our DFT code, on a shifted 2×2×2 mesh, with the ions' part from the harmonic modes at Γ. One soft mode can dominate that part in a cell.", "known_error": "These weren't themselves checked against measurements. In 356 oxide cells both constants were a median 2% above those of a method in VASP, whose static constant erred by about 25% against measured oxides. That one was 1.6 to 1.8 times too high for five of nine films with much La or Zr, and only 0.4 to 0.6 of the four highest measured constants, those of Nb₂O₅, SrTa₂O₆, LaLuO₃ and a bismuth borate.", "electronic_dielectric_constant": 5.45, "static_dielectric_constant": 21.9, "mean_born_charges_e": {"Al": 2.98, "Hf": 4.67, "Mg": 2.13, "N": -3.13, "O": -2.58}}, "notes_on_the_results": {"remarks": ["1 of the 6 melts showed Bragg peaks at first, and ended amorphous only when cooled again, faster."]}, "run_times": ["r²SCAN+rVV10 relaxation, perturbation theory with a field and Allen–Feldman sums in our DFT code (102 atoms): 1,043 s on 16 vCPUs (AMD EPYC)."]}